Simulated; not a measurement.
{"material": "I4/m Nb₄N₅(001) on Im-3m W(100)", "family": "joints between two conductors", "design": {"substrate": "W", "film": "Nb4N5", "fit": 1}, "method": "One abrupt interface between two stoichiometric slabs in vacuum, at 0 K, with the film strained to the substrate. Indices are on the axes of each space group's standard setting. Each crystal was relaxed beforehand in r²SCAN+rVV10 in VASP. The learned potential PET-MAD ranked its faces and endings, and with D3 chose the arrangement, and but for magnetic metals and some other magnets set the film's thinning and inner displacements and each slab's far face, which DFT holds as they are. r²SCAN+rVV10 in our DFT code (PAW, 480 eV, dipole correction) relaxed up to 6 Å on each side of the interface, and the same atoms of each slab alone, for up to three pairs of endings. The values are those of the pair with the highest work of separation less the cost of its two cuts, which is the potential's less what the bare slabs gain in DFT.", "check_against_measurements": {"summary": "The works were compared with published values for 30 pairs. The 6 pairs of solid elements, whose values rest on estimated surface energies, were 0.27 J/m² off (root mean square), but the 24 of a metal on a carbide, nitride or boride, mostly measured as liquid drops and then raised by 28% (the median by which the solid metals' calculated surface energies exceed their liquids' measured surface tensions), were 1.3 J/m² too high on average, and their differences hardly beat predicting none (1.15 against 1.26 J/m²). The work functions of 41 faces, nearly all of elements, were 0.31 eV off, and 0.11 eV too low on average. Works between other compounds, and the distance, are unchecked. About a fifth of the library was added after this comparison: most of its magnets, ordered alloys and semimetals, every crystal of over 24 atoms, and those with Pr, Nd or a noble gas.", "properties": {"work of separation": {"bar": "missed, with an error in a change of 1.18 J/m², against a bar of 0.45 and 1.44 for predicting no change", "least_change_taken_as_resolved": "1.45 J/m²"}, "contact potential": {"bar": "missed, with an error in a change of 0.41 eV, against a bar of 0.30 and 0.82 for predicting no change", "least_change_taken_as_resolved": "0.45 eV"}}}, "warnings": ["Nothing tests how far the two crystals would react in time, or whether this interface could be grown. Other faces, endings or oxygen contents can give very different values."], "substrate": {"formula": "W", "space_group": "Im-3m", "lattice_lengths_A": [3.159, 3.159, 3.159], "face": "(100)", "cells_in_the_ending": 1, "outer_planes_before_relaxing": "W, W at 1.6 Å", "bare_work_function_eV": 4.34}, "film": {"formula": "Nb4N5", "space_group": "I4/m", "lattice_lengths_A": [6.866, 6.866, 4.275], "face": "(001)", "cells_in_the_ending": 1, "outer_planes_before_relaxing": "Nb₄N₅, Nb₄N₅ at 2.1 Å", "on_the_relaxed_bare_face": "each element's outermost atom lies at a depth of 0.0 Å for N and 0.3 Å for Nb", "note": "The lattice lengths are the unstrained crystal's, and the bare levels the strained film's.", "bare_work_function_eV": 3.14}, "fit": "1 cell of Nb₄N₅(001) on 5 of W(100), with [010] along [02-1], in 49.9 Å² and 94 atoms; the film is strained by +2.9% and +2.9% in the plane and −1.3% along its normal", "values": {"work_of_separation_J_per_m2": 5.99, "shortest_distance_across_A": 2.0, "contact_potential_eV": -1.2}, "standard_errors": {}, "definitions": {"work_of_separation_J_per_m2": "The energy to part the interface into two relaxed slabs, with the film still strained.", "shortest_distance_across_A": "The shortest distance between an atom of the substrate and one of the film.", "contact_potential_eV": "The film's work function less the substrate's, on the bare faces that join."}, "search": ["the learned potential PET-MAD, with D3's dispersion, relaxed 32 placings, and has a work of separation of 5.79 J/m² for this one", "Nb₄N₅ ends, before relaxing and in one cell of its face, in Nb₄N₅, Nb₄N₅ at 2.1 Å"], "other_endings": [], "bonding": "shortest distance across 2.00 Å (N–W, the film's atom first); contacts within 1.17 times their covalent radii and 0.7 Å of both atoms' shortest: N–W 10.0 per nm² at 2.00–2.12 Å, Nb–W 8.0 per nm² at 3.40–3.41 Å", "structure": {"cell_A": [[3.159, 6.318, 0.0], [-6.318, 3.159, 0.0], [0.0, 0.0, 38.4]], "symbols": "W W W W W W W W W W W W W W W W W W W W W W W W W W W W W W W W W W W W W W W W Nb Nb Nb Nb N N N N N Nb Nb Nb Nb N N N N N Nb Nb Nb Nb N N N N N Nb Nb Nb Nb N N N N N Nb Nb Nb Nb N N N N N Nb Nb Nb Nb N N N N N", "substrate_atoms": 40, "positions_from_the_learned_potential_A": [[-1.57, 4.74, 7.49], [-3.16, 6.32, 8.88], [-1.58, 4.74, 10.53], [-3.16, 6.32, 12.08], [-1.58, 4.74, 13.68], [-3.16, 6.32, 15.23], [-1.58, 4.74, 16.84], [-3.15, 3.16, 18.38], [-1.57, 7.9, 7.49], [-6.32, 3.16, 8.88], [-1.58, 7.9, 10.53], [-6.32, 3.16, 12.08], [-1.58, 7.9, 13.68], [-0.0, 0.0, 15.23], [-1.57, 7.9, 16.84], [-3.16, 6.32, 18.38], [-4.73, 4.74, 7.49], [0.0, 3.16, 8.88], [-4.74, 4.74, 10.53], [0.0, 3.16, 12.08], [-4.74, 4.74, 13.68], [0.0, 3.16, 15.23], [-4.73, 4.75, 16.84], [-0.0, 0.01, 18.33], [1.59, 4.74, 7.49], [0.0, 6.32, 8.88], [1.58, 4.74, 10.53], [0.0, 6.32, 12.08], [1.58, 4.74, 13.68], [-0.0, 6.32, 15.23], [1.58, 4.74, 16.84], [0.0, 3.17, 18.38], [-1.57, 1.58, 7.49], [-3.16, 3.16, 8.88], [-1.58, 1.58, 10.53], [-3.16, 3.16, 12.08], [-1.58, 1.58, 13.68], [-3.16, 3.16, 15.23], [-1.58, 1.59, 16.84], [-0.01, 6.33, 18.38], [-3.2, 6.46, 30.67], [0.07, 3.02, 30.68], [-3.11, 3.33, 30.67], [-0.07, 6.14, 30.67], [-1.58, 4.75, 30.91], [1.49, 4.66, 30.9], [-4.64, 4.83, 30.9], [-1.45, 7.76, 30.84], [-1.69, 1.75, 30.83], [-1.44, 1.48, 28.74], [-1.71, 8.01, 28.74], [1.66, 4.87, 28.73], [-4.81, 4.62, 28.72], [-6.31, 3.17, 28.71], [-3.15, 3.14, 28.74], [0.0, 6.35, 28.74], [0.04, 3.16, 28.73], [-3.19, 6.34, 28.73], [-3.02, 6.29, 26.62], [-0.14, 3.21, 26.62], [-3.12, 3.29, 26.6], [-0.03, 6.2, 26.61], [-1.58, 4.75, 26.6], [1.55, 4.65, 26.61], [-4.7, 4.85, 26.61], [-1.47, 7.88, 26.62], [-1.69, 1.62, 26.62], [-1.44, 1.52, 24.52], [-1.72, 7.98, 24.52], [1.65, 4.88, 24.52], [-4.81, 4.6, 24.51], [-0.0, 0.01, 24.53], [-3.17, 3.09, 24.53], [0.02, 6.42, 24.53], [0.09, 3.14, 24.52], [-3.24, 6.35, 24.52], [-3.02, 6.27, 22.45], [-0.14, 3.23, 22.45], [-3.1, 3.29, 22.45], [-0.06, 6.2, 22.45], [-1.58, 4.74, 22.47], [1.53, 4.65, 22.41], [-4.69, 4.85, 22.41], [-1.48, 7.87, 22.41], [-1.67, 1.63, 22.41], [-1.51, 1.57, 20.26], [-1.65, 7.92, 20.26], [1.6, 4.81, 20.26], [-4.75, 4.68, 20.26], [0.0, 0.01, 20.45], [-3.16, 3.12, 20.38], [0.01, 6.37, 20.38], [0.05, 3.16, 20.38], [-3.2, 6.33, 20.38]], "relaxed_positions_A": [[-1.57, 4.74, 7.49], [-3.16, 6.32, 8.88], [-1.58, 4.74, 10.53], [-3.16, 6.32, 12.08], [-1.58, 4.74, 13.68], [-3.16, 6.31, 15.24], [-1.58, 4.74, 16.87], [-3.15, 3.15, 18.38], [-1.57, 7.9, 7.49], [-6.32, 3.16, 8.88], [-1.58, 7.9, 10.53], [-6.32, 3.16, 12.08], [-1.58, 7.89, 13.68], [0.0, 0.0, 15.24], [-1.58, 7.9, 16.86], [-3.18, 6.32, 18.38], [-4.73, 4.74, 7.49], [0.0, 3.16, 8.88], [-4.74, 4.74, 10.53], [0.0, 3.16, 12.08], [-4.73, 4.74, 13.68], [0.0, 3.17, 15.24], [-4.74, 4.74, 16.86], [0.0, 0.0, 18.34], [1.59, 4.74, 7.49], [0.0, 6.32, 8.88], [1.58, 4.74, 10.53], [0.0, 6.32, 12.08], [1.58, 4.74, 13.68], [-0.01, 6.32, 15.24], [1.58, 4.74, 16.86], [0.02, 3.16, 18.38], [-1.57, 1.58, 7.49], [-3.16, 3.16, 8.88], [-1.58, 1.58, 10.53], [-3.16, 3.16, 12.08], [-1.58, 1.58, 13.68], [-3.15, 3.16, 15.24], [-1.58, 1.58, 16.86], [-0.0, 6.33, 18.38], [-3.2, 6.45, 30.73], [0.06, 3.01, 30.73], [-3.11, 3.32, 30.73], [-0.07, 6.14, 30.73], [-1.58, 4.74, 30.97], [1.49, 4.65, 30.96], [-4.64, 4.82, 30.95], [-1.45, 7.75, 30.89], [-1.69, 1.74, 30.88], [-1.44, 1.47, 28.79], [-1.71, 8.0, 28.8], [1.66, 4.86, 28.78], [-4.81, 4.61, 28.78], [-6.31, 3.16, 28.77], [-3.15, 3.13, 28.8], [0.0, 6.35, 28.8], [0.04, 3.15, 28.79], [-3.19, 6.33, 28.79], [-3.03, 6.28, 26.68], [-0.14, 3.2, 26.67], [-3.12, 3.28, 26.66], [-0.03, 6.19, 26.66], [-1.58, 4.74, 26.66], [1.55, 4.64, 26.66], [-4.71, 4.84, 26.66], [-1.47, 7.87, 26.68], [-1.69, 1.61, 26.68], [-1.47, 1.56, 24.55], [-1.7, 7.93, 24.55], [1.63, 4.92, 24.54], [-4.79, 4.56, 24.54], [-0.0, 0.0, 24.56], [-3.16, 3.07, 24.57], [0.0, 6.41, 24.57], [0.1, 3.11, 24.57], [-3.26, 6.37, 24.57], [-3.04, 6.25, 22.44], [-0.12, 3.23, 22.43], [-3.12, 3.25, 22.45], [-0.05, 6.22, 22.45], [-1.58, 4.74, 22.48], [1.54, 4.63, 22.45], [-4.7, 4.85, 22.45], [-1.48, 7.87, 22.43], [-1.67, 1.61, 22.44], [-1.5, 1.55, 20.26], [-1.66, 7.93, 20.26], [1.61, 4.82, 20.27], [-4.77, 4.66, 20.27], [0.0, 0.0, 20.46], [-3.16, 3.13, 20.38], [0.0, 6.35, 20.38], [0.03, 3.17, 20.39], [-3.19, 6.31, 20.39]], "largest_force_eV_per_A": 0.075}, "run_times": ["structure search with the learned potential PET-MAD and D3 (94 atoms): 194 s on 16 vCPUs (AMD EPYC).", "r²SCAN+rVV10 relaxation of a slab in our DFT code, 3 runs (40 to 94 atoms): 51 to 143 s each on 16 vCPUs (Intel Xeon).", "r²SCAN+rVV10 single point of a slab in our DFT code, 3 runs (40 to 94 atoms): 50 to 309 s each on 16 vCPUs (AMD EPYC, Intel Xeon)."]}